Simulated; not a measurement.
{"formula": "ScZr2Ti3N6", "space_group": "C2/m", "property": "orbital make-up of the electronic states", "method": {"name": "r²SCAN, with Löwdin's projections of the states", "program": "our DFT code", "known_error": "In our tests on 61 crystals, our DFT code and VASP agreed within 0.05 eV on a centre and 1 point on a share nine times in ten, but another choice of orbitals often changes a share by 10 to 60% of itself, and typically moves a centre by 0.1 eV, or by 0.3 for an early metal's d and 0.7 for a metal's p."}, "notes": ["Our DFT code projects the states on free atoms' orbitals, made orthogonal by Löwdin's method, and our own script averages over energy, so counts and shares are approximate.", "A shell's centre is the mean energy of the middle 80% of its filled states, over all its element's atoms, and its marks are the means around their 10% and 90% points. Its count includes its share of the bonds, so a formally empty shell has one too.", "What a shell has below the lowest energy that is counted, as in the 2s bands of N, O and F, is left out, so its count can be short.", "Energies are from the Fermi level, and states are counted down to −12 eV. A shell may have gaps between its marks, so its centre is a mean and needn't be a level. Weight in a distant band can pull a mark far out, and the centre too.", "Densities of states are of both spins, and are converged to about 5%, except beside narrow peaks and in dips. Those at the Fermi level are averaged over about 0.1 eV, so beside a steep edge they take in its tail.", "The rest of the states lies in shells that aren't named, such as most elements' outer s, or in no orbital, as between the atoms. Most metals' empty p shells aren't projected on, so their neighbours' counts and shares take in part of that weight.", "The d shell of Sc is wide enough to take in part of the neighbours' states, so its weight in the filled states and at the Fermi level can be too high."], "values": {"filled_shells": {"Sc 3d": {"electrons_per_atom": 1.6, "centre_eV": -4.25, "lower_mark_eV": -6.4, "upper_mark_eV": -0.7}, "Zr 4d": {"electrons_per_atom": 2.4, "centre_eV": -4.55, "lower_mark_eV": -6.9, "upper_mark_eV": -0.7}, "Ti 3d": {"electrons_per_atom": 2.4, "centre_eV": -3.79, "lower_mark_eV": -6.4, "upper_mark_eV": -0.3}, "N 2p": {"electrons_per_atom": 4.2, "centre_eV": -5.16, "lower_mark_eV": -6.8, "upper_mark_eV": -3.5}}, "states_at_the_fermi_level_per_eV_per_atom": 0.36, "mean_states_per_eV_per_atom_in_ranges_from_the_fermi_level": {"−1.5 to 0 eV": 0.23, "−0.3 to 0 eV": 0.35, "0 to 0.3 eV": 0.4, "0 to 1.5 eV": 0.52}, "shares_at_the_fermi_level_percent": {"Ti 3d": 60, "Zr 4d": 18, "N 2p": 14, "Sc 3d": 6, "the rest": 2}, "states_at_the_fermi_level_per_eV_per_atom_of_its_element": {"Sc 3d": 0.27, "Zr 4d": 0.38, "Ti 3d": 0.87, "N 2p": 0.098}}, "structure": {"cell": {"a": 13.539, "b": 3.112, "c": 6.218, "beta": 103.12}, "sites": [["Sc", "2a", 0, 0, 0], ["Zr", "4i", 0.3345, 0, 0.6682], ["Ti", "2c", 0, 0, 0.5], ["Ti", "4i", 0.3355, 0, 0.1686], ["N", "4i", 0.1628, 0, 0.5925], ["N", "4i", 0.1688, 0, 0.0731], ["N", "4i", 0.4968, 0, 0.2553]], "relaxed_in": "r²SCAN", "starting_structure": "a calculated one from the Alexandria database"}, "ground_state": {"method": "r²SCAN", "program": "our DFT code", "energy_above_hull_meV_per_atom": 48, "magnetic_order": "none"}, "notes_on_the_results": {"notes": ["Within 1.5 eV of the Fermi level the density of states, per eV and atom and averaged over about 0.1 eV, is highest (0.93) at the upper end of that range. Within 1.5 eV of the Fermi level it is lowest (0.12) at the lower end of that range."]}, "run_times": {"this_property": ["Our DFT code, r²SCAN single point with density of states (12 atoms, 864 k-points, 5,324-point k-mesh for the density of states): 71 s on 16 vCPUs (AMD EPYC)."]}}